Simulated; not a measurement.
{"formula": "KMgP3O9", "space_group": "P-6c2", "property": "point defect", "of": {"defect": "F on O's site", "site": ["O", "12l", 0.0741, 0.4115, 0.12]}, "method": {"name": "HSE06 supercell at one k-point, with the atoms held where r²SCAN left them after a search in PBEsol, and corrected for its size", "program": "VASP 6.6.1, with our DFT code for the band gap and the permittivities, and pydefect 0.10.1 for the correction"}, "notes": ["Charges from +1 to −1 were calculated, in a supercell of 84 atoms whose images lie 9.8 Å apart. There, at one mean-value k-point, away from Γ, VASP relaxed eleven defect structures with PBEsol, and then, with r²SCAN, the best at each charge that the defect held. A relaxation stops, often at its first step in the second functional, once it is predicted to gain under 4 meV more in the first or 8 meV in the second, and that gain is counted. One that runs out of steps may have up to 50 meV left. The size correction (after Kumagai and Oba) uses a static permittivity of 4.9 to 5.3 by axis. Of two sites it is on the one that is lowest at a charge of +1, by 1.48 eV in PBEsol. Its other charges were started only there, and on another site its levels may differ.", "Only the nearest neighbours are listed, so longer bonds may be left out.", "The remaining notes are on the crystal's structure and ground state.", "A real form can lie above another if it is made at high pressure or temperature. DFT can also misrank two forms, as r²SCAN puts rutile above anatase, and hcp Co above bcc.", "The gap in r²SCAN is typically 20 to 30% too narrow, by our tests."], "caution": "Some of these results are doubtful; see the notes after them.", "structure": {"cell": {"a": 6.623, "c": 9.822}, "sites": [["K", "2a", 0, 0, 0], ["Mg", "2c", "1/3", "2/3", 0], ["P", "6k", 0.4416, 0.049, 0.25], ["O", "6k", 0.4275, 0.2839, 0.25], ["O", "12l", 0.0741, 0.4115, 0.12]], "relaxed_in": "r²SCAN", "starting_structure": "a measured one from the Crystallography Open Database"}, "values": {"host_band_gap_eV": 7.01, "stable_charges": [1, -1], "transition_levels": [{"charges": "+1/-1", "above_valence_band_eV": 4.37, "below_conduction_band_eV": 2.65}]}, "ground_state": {"method": "r²SCAN", "program": "our DFT code", "energy_above_hull_meV_per_atom": 6, "magnetic_order": "none"}, "notes_on_the_results": {"notes": ["VASP then ran HSE06 on three of the defect's structures and on the perfect cell, with the atoms held. Those are the states that were stable in r²SCAN or might become so, and the hybrid hasn't tested any other charge. The valence-band top is the perfect cell's highest level, moved by r²SCAN's step from its k-point to the true top, and the gap of 7.0 eV is HSE06's by our DFT code.", "As the Fermi level rises through the gap, the defect's charge goes from +1 to −1. (+1/−1) lies 4.37 eV above the valence-band top and 2.65 eV below the conduction-band bottom. It takes more than one electron at once (negative U), and there the charge 0 lies 0.37 eV higher.", "Counting from the valence-band top, the study from r²SCAN's energies, in the same gap, has (+1/−1) at 4.26 eV.", "At a charge of +1, it has 1 P at 1.56 Å, where O had 1 P at 1.49 Å and 1 Mg at 2.07 Å (of which 1 Mg is now 2.40 Å away). At a charge of −1, it has 1 Mg at 1.93 Å, 1 P at 2.26 Å and 1 K at 2.45 Å, where O had 1 P at 1.49 Å and 1 Mg at 2.07 Å, and lies 0.8 Å off the site, and one O atom has moved 0.8 Å away from the defect's site.", "HSE06 often makes so wide a gap too narrow, by a few tenths of an eV or, in the widest, by over 2 eV, so levels may lie further from one edge or both than is given, and one just inside the true gap may be missed.", "The remaining notes are on the crystal's structure and ground state.", "The crystal lies 6 meV per atom above another structure of this formula, one from our own calculations in space group R3."], "on_the_method": {"known_error": "Twenty donors' levels were 0.13 eV from measured ones on average, but the eight deeper than 0.1 eV were 0.3 off and the worst 1.2."}}, "run_times": {"this_property": ["Our DFT code, r²SCAN single point (28 atoms, 48 k-points): 18 s on 4 vCPUs (AMD EPYC).", "Our DFT code, HSE06 single point with band energies (28 atoms, 18 k-points, bands at 1 k-point): 48 s on 16 vCPUs (AMD EPYC).", "Our DFT code, r²SCAN single point with band energies (28 atoms, 75 k-points, bands at 4 k-points): 18 s on 4 vCPUs (AMD EPYC).", "Our DFT code, r²SCAN DFPT Γ-point phonons, permittivity and Born charges with their ground state (28 atoms, 48 k-points, further k-points of its own for the field's response): 70 s on 16 vCPUs (AMD EPYC).", "pydefect, finite-size charge corrections, 12 runs: 2 to 3 s each on 4 vCPUs, summing to 28 s.", "Its runs, timed or not, include those on the perfect crystal, and the semilocal search for the defect's structures."]}}